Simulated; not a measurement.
{"formula": "LaMgAu4In2", "space_group": "R-3m", "property": "orbital make-up of the electronic states", "method": {"name": "r²SCAN, with Löwdin's projections of the states", "program": "our DFT code", "known_error": "In our tests on 61 crystals, our DFT code and VASP agreed within 0.05 eV on a centre and 1 point on a share nine times in ten, but another choice of orbitals often changes a share by 10 to 60% of itself, and typically moves a centre by 0.1 eV, or by 0.3 for an early metal's d and 0.7 for a metal's p."}, "notes": ["Our DFT code projects the states on free atoms' orbitals, made orthogonal by Löwdin's method, and our own script averages over energy, so counts and shares are approximate.", "A shell's centre is the mean energy of the middle 80% of its filled states, over all its element's atoms, and its marks are the means around their 10% and 90% points. Its count includes its share of the bonds, so a formally empty shell has one too.", "Energies are from the Fermi level, and states are counted down to −12 eV, or −17 for La 5d, In 5s and In 5p. A shell may have gaps between its marks, so its centre is a mean and needn't be a level. Weight in a distant band can pull a mark far out, and the centre too.", "Densities of states are of both spins, and are converged to about 5%, except beside narrow peaks and in dips. Those at the Fermi level are averaged over about 0.1 eV, so beside a steep edge they take in its tail.", "The rest of the states lies in shells that aren't named, such as most elements' outer s, or in no orbital, as between the atoms. Most metals' empty p shells aren't projected on, so their neighbours' counts and shares take in part of that weight.", "The d shell of La is wide enough to take in part of the neighbours' states, so its weight in the filled states and at the Fermi level can be too high.", "The f shell of La is empty in the free atom, so its count is mixed in from other states, and its weight in the filled states and at the Fermi level depends much on the projection.", "These states are calculated without spin–orbit coupling, which would split Au 5d and In 5p."], "values": {"filled_shells": {"La 5d": {"electrons_per_atom": 2.1, "centre_eV": -2.53, "lower_mark_eV": -6.0, "upper_mark_eV": -0.3}, "La 4f": {"electrons_per_atom": 0.2, "centre_eV": -2.17, "lower_mark_eV": -5.1, "upper_mark_eV": -0.2}, "Au 5d": {"electrons_per_atom": 9.7, "centre_eV": -4.88, "lower_mark_eV": -5.9, "upper_mark_eV": -3.8}, "In 5s": {"electrons_per_atom": 1.4, "centre_eV": -5.84, "lower_mark_eV": -8.4, "upper_mark_eV": -1.4}, "In 5p": {"electrons_per_atom": 2.5, "centre_eV": -3.24, "lower_mark_eV": -6.6, "upper_mark_eV": -0.5}}, "states_at_the_fermi_level_per_eV_per_atom": 0.36, "mean_states_per_eV_per_atom_in_ranges_from_the_fermi_level": {"−1.5 to 0 eV": 0.37, "−0.3 to 0 eV": 0.35, "0 to 0.3 eV": 0.38, "0 to 1.5 eV": 0.38}, "shares_at_the_fermi_level_percent": {"In 5p": 37, "La 5d": 26, "Au 5d": 10, "In 5s": 4, "La 4f": 3, "the rest": 20}, "states_at_the_fermi_level_per_eV_per_atom_of_its_element": {"La 5d": 0.74, "La 4f": 0.082, "Au 5d": 0.071, "In 5s": 0.062, "In 5p": 0.52}}, "structure": {"cell": {"a": 4.674, "c": 27.23}, "sites": [["La", "3a", 0, 0, 0], ["Mg", "3b", 0, 0, 0.5], ["Au", "6c", 0, 0, 0.1365], ["Au", "6c", 0, 0, 0.3947], ["In", "6c", 0, 0, 0.2431]], "relaxed_in": "r²SCAN", "starting_structure": "a calculated one from the Alexandria database"}, "ground_state": {"method": "r²SCAN", "program": "our DFT code", "energy_above_hull_meV_per_atom": 23, "magnetic_order": "none"}, "notes_on_the_results": {"notes": ["Within 1.5 eV of the Fermi level the density of states, per eV and atom and averaged over about 0.1 eV, is highest (0.45) at +1.15 eV. Within 1.5 eV of the Fermi level it is lowest (0.28) at the upper end of that range."]}, "run_times": {"this_property": ["Our DFT code, r²SCAN single point with density of states (8 atoms, 9×9×9 k-mesh, 16×16×16 k-mesh for the density of states): 28 s on 16 vCPUs (AMD EPYC)."]}}